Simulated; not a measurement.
{"formula": "BaCaPCl", "space_group": "R3m", "property": "spin–orbit splittings at the band edges", "method": {"name": "r²SCAN with spin–orbit coupling", "program": "dft", "known_error": "In our tests on 11 semiconductors with no atom heavier than tellurium, r²SCAN's split-off energies were typically 5% under the measured ones (in Carrier and Wei, arXiv:cond-mat/0403409), while its gaps are usually too narrow, and its spin splittings have had only one test against measurement (Sakano et al., arXiv:1205.3005)."}, "notes": ["The bands, and so the gap, were made self-consistent with spin–orbit coupling, with no atom moved.", "Coordinates of k are in the reciprocal axes of the conventional cell.", "The remaining notes are on the crystal's structure and ground state.", "The gap in r²SCAN+rVV10 is typically 20 to 30% too narrow, by our tests."], "values": {"r²SCAN_gap_without_the_coupling_eV": 1.56, "r²SCAN_gap_with_the_coupling_eV": 1.54, "valence_top_at": "Γ", "conduction_bottom_at": "zone-boundary point k = (0, 0.5, 1)", "valence_spin_splitting_meV": 0, "valence_spin_splitting_coefficient_α_eV_Å": "under 0.05", "conduction_spin_splitting_meV": 0, "conduction_spin_splitting_coefficient_α_eV_Å": "under 0.05"}, "structure": {"cell": {"a": 4.395, "c": 21.377}, "sites": [["Ba", "3a", 0, 0, 0], ["Ca", "3a", 0, 0, 0.48], ["P", "3a", 0, 0, 0.7502], ["Cl", "3a", 0, 0, 0.2335]], "relaxed_in": "r²SCAN+rVV10", "starting_structure": "a calculated one from the Alexandria database"}, "ground_state": {"method": "r²SCAN+rVV10", "program": "dft", "energy_above_hull_meV_per_atom": 44, "magnetic_order": "none"}, "notes_on_the_results": {"notes": ["Without the coupling, neither edge is a threefold level that lies clear of the other bands, so no split-off energy is given.", "Spins at the valence edge: the band's two branches lie within 1 meV of each other. Near Γ they have no splitting that is linear in k, or one with a coefficient under 0.05 eV Å.", "Spins at the conduction edge: the band's two branches lie within 1 meV of each other. Near the zone-boundary point k = (0, 0.5, 1) they have no splitting that is linear in k, or one with a coefficient under 0.05 eV Å. The fit gives about 0.037, which is too small to be resolved here."]}, "run_times": {"this_property": ["r²SCAN single point, 2 runs (4 atoms): 5 s (108 k-points) and 9 s (392 k-points) on 4 vCPUs (Intel Xeon).", "r²SCAN single point with band energies, 2 runs (4 atoms, 108 k-points): 6 s (bands at 8 k-points) and 9 s (bands at 68 k-points) on 4 vCPUs (Intel Xeon).", "r²SCAN+SOC single point with band energies (4 atoms, 108 k-points, with a search for the band edges over many further k-points): 11 s on 16 vCPUs (Intel Xeon).", "Together these used 4.9 vCPU-minutes."]}}